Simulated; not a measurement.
{"material": "amorphous SiO₂/largely crystalline HfO₂ with an oxide layer of 50% Sr and 50% Ta", "family": "dipole layers between amorphous silica and largely crystalline hafnia", "design": {"dopant": "Ta", "codopant": "Sr", "share": 50}, "added_cations_1e14_per_cm2": {"Sr": 3.63, "Ta": 3.63}, "method": "Learned potentials made this structure. NEP89 quenched the two films, and PET-MAD relaxed them, and then, with every mass set to 25 u, melted the middle of the stack at 5000 K, held it at 3200 K for 4.5 ps, cooled it to 1400 K in 9 ps and then to 100 K, and relaxed it. r²SCAN at 500 eV (PAW, Γ point, dipole correction) then relaxed it for up to 12 steps, towards 0.12 eV/Å. Atoms tagged 0 stayed where the potentials put them, and those tagged 2 moved as one body. The undoped stacks' and crystalline oxides' values were calculated beforehand in the DFT code, with the same PAW files. A threshold shift is the vacuum step of a blank, which is the same stack with a layer of HfO₂, less this stack's.", "check_against_measurements": "This method missed its check: for six elements, differences between mean shifts were 0.32 V off, where 0.25 was allowed and predicting no change gives 0.44. That supports a large change's direction, and not its size. The other quantities are unchecked. Measured with Sr alone, in other stacks: the most negative of five caps of unknown dose (Kirsch et al., Applied Physics Letters, 2008), whose shifts were 0.25 to 0.6 V in size (Sivasubramani et al., VLSI Symposium 2007).", "limits": "There is no silicon channel, gate metal or fixed charge, and the layer was put at the interface by hand. The potentials have no explicit long-range electrostatics. PET-MAD's energies favour large dipoles more than r²SCAN's do, so it probably exaggerates differences between layers. The slab's free faces can set its gap. The melt's height is fixed by an assumed volume for each oxide, which the added thickness mostly repeats.", "note": "This is one small glass. Its step scatters from glass to glass by 0.6 to 1.2 V, depending on the layer, so only the mean of many is a prediction. A state's shares are as the DFT code divides it among the atoms, and another division would give other shares.", "zero_of_the_shifts": "The blank only adds HfO₂ to HfO₂, which should shift nothing, yet its vacuum step lies 0.26 ± 0.05 V from that of the stack with no layer, for an unknown cause. So the zero of these shifts is unsure by about that much, and those from the blank were mostly more negative than the measured ones.", "threshold_shift_of_all_cells_V": {"mean": -0.627, "standard_error": 0.074, "cells": 128, "mean_from_the_stack_with_no_layer": -0.362}, "r2SCAN": {"vacuum_step_hafnia_less_silica_eV": -0.204, "slab_gap_eV": 3.881, "highest_filled_state_shares": {"O": 0.94, "Si": 0.0, "Hf": 0.05, "Sr": 0.0, "Ta": 0.01}, "lowest_empty_state_shares": {"O": 0.38, "Si": 0.02, "Hf": 0.05, "Sr": 0.01, "Ta": 0.54}, "threshold_shift_V": -1.436, "largest_force_left_eV_per_angstrom": 0.1, "dopants": {"Sr": {"effective_coordination_number": 5.6, "oxygen_bond_angstrom": 2.547, "share_of_its_oxygens_on_Si": 0.24, "share_of_its_oxygens_on_Hf": 0.67}, "Ta": {"effective_coordination_number": 4.57, "oxygen_bond_angstrom": 1.921, "share_of_its_oxygens_on_Si": 0.3, "share_of_its_oxygens_on_Hf": 0.5}}, "Si_O_Si_bridges": 43, "oxygens_on_one_Si": 10, "O_O_bonds": 0}, "HSE06_on_that_structure": {"vacuum_step_hafnia_less_silica_eV": -0.288, "slab_gap_eV": 5.017}, "structure_from_the_learned_potentials": {"cell_angstrom": [10.5, 10.5, 29.0], "elements": "O O Si O Si O Si O O O O Si O Si O O Si O O O O O O Si O O O O Si O O O Si Si Si O O Si O O Si O Si O O Si Si O O Si O Si Si O Si Si O O O O O O O O O O O Si O O Si Si O O Hf Hf O O O Hf Hf O O O O Hf Hf O Hf O Hf Hf O O O O O O O Hf Hf O O O O O O O O O Hf Hf O O O Hf Hf O O Hf O Hf O O O O Hf O Hf Hf O Hf Hf O O O O O Hf O Hf O O O Sr O Sr Sr O O Ta O Ta O Ta O O Ta O O O O O Sr O O", "tags": "0000110011101101010100000011000010000101101100111010111101000110010010101112212211121221222121112122111121111221121212222122211122211222121212211111111111111111111111", "positions_angstrom": [[2.664, 7.051, 7.318], [5.564, 3.476, 7.789], [6.219, 0.589, 6.819], [2.446, 10.055, 8.729], [5.425, 5.147, 14.281], [8.299, 9.969, 9.89], [6.163, 3.412, 6.289], [1.375, 8.033, 5.285], [9.746, 10.16, 12.185], [6.778, 6.819, 9.899], [10.368, 7.565, 12.023], [8.824, 4.387, 7.107], [0.87, 3.584, 12.586], [5.328, 3.272, 11.723], [7.292, 1.156, 7.931], [0.997, 5.618, 10.75], [5.41, 6.345, 5.795], [4.182, 7.236, 9.594], [6.736, 7.254, 5.486], [0.308, 10.5, 9.876], [0.376, 8.959, 7.536], [8.032, 5.595, 7.787], [9.531, 3.603, 8.347], [0.558, 3.048, 8.369], [3.46, 4.846, 8.368], [6.916, 9.828, 6.085], [6.905, 3.213, 11.416], [6.001, 9.229, 9.073], [0.179, 8.973, 5.938], [4.008, 6.889, 5.101], [3.392, 2.081, 8.389], [5.607, 4.732, 5.471], [0.411, 4.165, 11.165], [7.649, 8.38, 6.277], [3.836, 6.4, 8.245], [9.908, 4.815, 5.966], [5.872, 1.86, 5.822], [9.868, 8.752, 12.986], [5.21, 6.528, 7.394], [1.218, 8.043, 9.841], [8.459, 2.997, 11.711], [7.77, 8.082, 7.887], [5.608, 7.957, 9.994], [9.398, 6.873, 9.637], [9.162, 8.438, 5.639], [3.307, 0.58, 7.767], [8.004, 6.814, 8.839], [9.05, 1.771, 10.799], [9.29, 4.279, 11.137], [0.934, 4.253, 5.861], [5.402, 6.804, 14.261], [4.21, 3.451, 8.653], [6.897, 0.082, 9.336], [3.318, 10.032, 12.158], [1.029, 9.367, 8.949], [9.447, 0.23, 10.706], [0.987, 2.714, 5.239], [4.522, 3.46, 10.295], [1.383, 4.032, 7.39], [1.86, 5.415, 5.227], [4.829, 0.07, 7.515], [1.004, 3.123, 9.957], [6.091, 0.697, 10.601], [2.594, 0.757, 6.312], [7.766, 3.491, 6.307], [8.431, 8.387, 13.573], [0.278, 0.039, 5.432], [2.464, 6.873, 5.698], [5.492, 8.586, 11.476], [0.528, 1.597, 7.621], [0.208, 7.01, 10.551], [1.073, 1.298, 6.091], [4.172, 4.574, 15.187], [4.432, 5.018, 17.901], [10.283, 2.875, 14.552], [2.458, 8.754, 23.478], [0.988, 8.758, 22.085], [2.802, 9.894, 15.41], [8.958, 8.766, 21.877], [2.46, 1.753, 23.478], [9.014, 8.749, 19.806], [7.64, 6.995, 19.851], [7.108, 5.179, 17.966], [1.312, 0.006, 23.899], [2.684, 7.342, 19.392], [2.459, 5.251, 23.476], [10.376, 3.504, 22.362], [9.69, 0.942, 15.268], [7.712, 5.256, 23.462], [3.757, 7.003, 23.848], [5.122, 7.005, 22.372], [3.546, 1.486, 19.668], [3.756, 0.004, 23.853], [6.743, 2.018, 17.214], [0.555, 8.935, 14.086], [4.996, 6.882, 20.26], [8.959, 1.755, 21.88], [7.202, 9.816, 16.034], [0.991, 5.253, 22.079], [5.12, 0.005, 22.375], [3.572, 5.56, 19.755], [5.381, 8.505, 18.038], [3.076, 10.246, 18.735], [1.98, 5.042, 18.431], [3.704, 8.759, 21.892], [2.354, 6.502, 16.018], [4.989, 0.036, 20.338], [4.33, 2.172, 17.997], [4.753, 3.571, 20.169], [6.234, 8.756, 22.079], [5.123, 3.504, 22.372], [0.621, 3.458, 18.337], [1.432, 3.617, 16.342], [6.236, 1.753, 22.086], [9.628, 5.08, 17.884], [10.377, 7.005, 22.361], [4.112, 8.774, 19.629], [9.009, 7.008, 23.83], [6.566, 0.003, 23.897], [7.711, 8.756, 23.464], [8.962, 5.257, 21.877], [5.874, 3.446, 18.397], [1.312, 3.505, 23.899], [9.007, 0.008, 23.84], [3.708, 1.752, 21.892], [8.751, 8.21, 17.931], [6.903, 8.343, 14.736], [9.77, 5.061, 14.913], [7.714, 1.754, 23.468], [10.374, 0.008, 22.365], [3.756, 3.5, 23.848], [6.974, 7.306, 17.961], [8.329, 0.896, 16.837], [6.236, 5.256, 22.078], [6.567, 3.508, 23.893], [1.314, 7.002, 23.893], [7.529, 3.312, 19.694], [9.007, 3.506, 23.833], [8.583, 5.135, 19.688], [3.708, 5.251, 21.892], [8.878, 1.619, 19.805], [0.99, 1.756, 22.083], [6.568, 7.007, 23.892], [1.368, 1.57, 14.337], [0.814, 7.423, 17.84], [4.723, 1.892, 12.412], [2.183, 1.654, 12.027], [3.143, 8.031, 13.943], [6.808, 4.607, 14.946], [10.206, 7.154, 20.167], [2.89, 4.875, 16.585], [7.967, 0.145, 18.856], [8.384, 4.903, 16.073], [8.814, 2.703, 13.236], [0.98, 10.369, 15.341], [10.085, 10.469, 20.302], [8.784, 3.064, 16.076], [5.09, 10.384, 12.162], [5.128, 4.517, 12.774], [9.806, 1.893, 18.068], [0.428, 9.798, 16.964], [1.859, 2.446, 19.421], [7.561, 6.886, 16.015], [4.795, 0.175, 16.715], [10.057, 3.63, 20.165], [5.558, 9.748, 13.867]]}, "structure_after_r2SCAN": {"cell_angstrom": [10.5, 10.5, 29.0], "elements": "O O Si O Si O Si O O O O Si O Si O O Si O O O O O O Si O O O O Si O O O Si Si Si O O Si O O Si O Si O O Si Si O O Si O Si Si O Si Si O O O O O O O O O O O Si O O Si Si O O Hf Hf O O O Hf Hf O O O O Hf Hf O Hf O Hf Hf O O O O O O O Hf Hf O O O O O O O O O Hf Hf O O O Hf Hf O O Hf O Hf O O O O Hf O Hf Hf O Hf Hf O O O O O Hf O Hf O O O Sr O Sr Sr O O Ta O Ta O Ta O O Ta O O O O O Sr O O", "tags": "0000110011101101010100000011000010000101101100111010111101000110010010101112212211121221222121112122111121111221121212222122211122211222121212211111111111111111111111", "positions_angstrom": [[2.664, 7.051, 7.318], [5.564, 3.476, 7.789], [6.219, 0.589, 6.819], [2.446, 10.055, 8.729], [5.281, 5.257, 14.077], [8.266, 9.964, 9.894], [6.163, 3.412, 6.289], [1.375, 8.033, 5.285], [9.744, 10.2, 12.124], [6.772, 6.826, 9.898], [10.332, 7.579, 11.995], [8.824, 4.387, 7.107], [0.832, 3.714, 12.552], [5.326, 3.32, 11.651], [7.292, 1.156, 7.931], [0.999, 5.661, 10.674], [5.41, 6.345, 5.795], [4.18, 7.24, 9.586], [6.736, 7.254, 5.486], [0.264, 10.54, 9.8], [0.376, 8.959, 7.536], [8.032, 5.595, 7.787], [9.531, 3.603, 8.347], [0.558, 3.048, 8.369], [3.46, 4.846, 8.368], [6.916, 9.828, 6.085], [6.885, 3.286, 11.283], [6.0, 9.22, 9.038], [0.179, 8.973, 5.938], [4.008, 6.889, 5.101], [3.392, 2.081, 8.389], [5.607, 4.732, 5.471], [0.389, 4.228, 11.108], [7.649, 8.38, 6.277], [3.836, 6.4, 8.245], [9.908, 4.815, 5.966], [5.872, 1.86, 5.822], [9.731, 8.77, 12.905], [5.21, 6.528, 7.394], [1.214, 8.086, 9.849], [8.433, 3.046, 11.595], [7.77, 8.082, 7.887], [5.604, 7.97, 9.986], [9.401, 6.901, 9.598], [9.162, 8.438, 5.639], [3.307, 0.58, 7.767], [7.995, 6.815, 8.838], [9.012, 1.804, 10.696], [9.276, 4.324, 11.027], [0.934, 4.253, 5.861], [5.201, 6.899, 14.059], [4.21, 3.451, 8.653], [6.884, 0.081, 9.314], [3.233, 10.157, 11.883], [1.02, 9.395, 8.944], [9.424, 0.268, 10.653], [0.987, 2.714, 5.239], [4.476, 3.451, 10.264], [1.383, 4.032, 7.39], [1.86, 5.415, 5.227], [4.829, 0.07, 7.515], [1.009, 3.148, 9.948], [6.04, 0.746, 10.513], [2.594, 0.757, 6.312], [7.766, 3.491, 6.307], [8.223, 8.443, 13.305], [0.278, 0.039, 5.432], [2.464, 6.873, 5.698], [5.476, 8.628, 11.449], [0.528, 1.597, 7.621], [0.194, 7.047, 10.525], [1.073, 1.298, 6.091], [4.019, 4.607, 14.917], [4.273, 5.259, 17.563], [10.239, 2.998, 14.44], [2.253, 8.959, 23.124], [0.782, 8.962, 21.731], [2.628, 9.959, 15.166], [8.753, 8.97, 21.524], [2.254, 1.957, 23.124], [8.873, 8.92, 19.46], [7.471, 7.181, 19.58], [6.903, 5.357, 17.713], [1.107, 0.211, 23.545], [2.488, 7.526, 19.023], [2.254, 5.455, 23.122], [10.17, 3.709, 22.009], [9.6, 1.057, 15.124], [7.507, 5.461, 23.108], [3.552, 7.208, 23.494], [4.916, 7.21, 22.018], [3.353, 1.706, 19.312], [3.55, 0.208, 23.499], [6.48, 2.228, 16.83], [0.301, 8.926, 14.111], [4.826, 7.098, 19.869], [8.753, 1.96, 21.526], [7.073, 10.014, 15.678], [0.785, 5.458, 21.726], [4.914, 0.21, 22.021], [3.401, 5.772, 19.416], [5.147, 8.706, 17.657], [2.897, 10.48, 18.352], [1.822, 5.159, 18.122], [3.499, 8.964, 21.538], [2.204, 6.566, 15.693], [4.781, 0.242, 19.975], [4.048, 2.451, 17.609], [4.544, 3.756, 19.812], [6.029, 8.961, 21.725], [4.918, 3.709, 22.018], [0.413, 3.614, 18.064], [1.209, 3.746, 16.044], [6.031, 1.958, 21.732], [9.434, 5.28, 17.59], [10.172, 7.21, 22.007], [3.88, 8.997, 19.251], [8.804, 7.213, 23.476], [6.361, 0.208, 23.543], [7.506, 8.961, 23.11], [8.757, 5.462, 21.523], [5.668, 3.641, 18.046], [1.106, 3.71, 23.545], [8.802, 0.212, 23.487], [3.503, 1.956, 21.538], [8.453, 8.406, 17.616], [6.726, 8.451, 14.518], [9.633, 5.256, 14.655], [7.508, 1.959, 23.114], [10.168, 0.212, 22.011], [3.551, 3.705, 23.494], [6.709, 7.461, 17.734], [8.081, 1.107, 16.54], [6.031, 5.461, 21.724], [6.362, 3.713, 23.539], [1.109, 7.207, 23.54], [7.308, 3.47, 19.361], [8.802, 3.711, 23.48], [8.344, 5.297, 19.389], [3.503, 5.456, 21.538], [8.664, 1.802, 19.477], [0.785, 1.961, 21.729], [6.363, 7.212, 23.538], [1.282, 1.65, 14.236], [0.586, 7.448, 17.496], [4.751, 1.957, 12.389], [2.212, 1.817, 12.061], [2.966, 8.088, 13.783], [6.666, 4.735, 14.714], [10.054, 7.358, 19.811], [2.73, 4.957, 16.296], [7.723, 0.386, 18.489], [8.259, 5.088, 15.812], [8.766, 2.753, 13.111], [0.806, 10.438, 15.244], [9.864, 10.67, 19.954], [8.63, 3.244, 15.833], [4.996, 10.447, 12.049], [5.052, 4.628, 12.57], [9.616, 2.072, 17.76], [0.352, 9.86, 16.883], [1.62, 2.578, 19.128], [7.355, 7.027, 15.785], [4.602, 0.39, 16.349], [9.842, 3.828, 19.836], [5.266, 9.802, 13.781]]}, "run_times": ["melt and quench of 2 cells with the learned potential PET-MAD, 64 runs (166 atoms): 3,141 to 6,192 s each on 4 vCPUs (AMD EPYC).", "r²SCAN relaxation, 128 runs (166 atoms): 117 to 1,399 s each on 16 vCPUs (AMD EPYC, Intel Xeon).", "HSE06 single point, 4 runs (166 atoms): 472 to 750 s each on 16 vCPUs (AMD EPYC, Intel Xeon)."]}